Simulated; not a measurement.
{"formula": "ThZn4Ga3", "space_group": "P4/mmm", "property": "Bader charges", "method": {"name": "r²SCAN, with Bader's analysis of the density", "program": "our DFT code", "known_error": "In our tests on over 100 crystals, our DFT code's and VASP's mean charges of an element differed by 0.01 e in the median, and by about 0.3 e at most, in perchlorates, where our DFT code's match a calculation with all the electrons."}, "notes": ["Sites are numbered by element in the order of the structure's list, and are given only where an element's atoms differ by 0.05 e or more.", "A Bader charge is not an oxidation state: in a salt it's usually smaller, and in an alloy it also counts how the atoms share the space.", "Our own script averages the atoms' charges, and gives any maximum of the density on a bond between two like atoms of a non-metal or metalloid to those atoms.", "Electrons between the atoms, as in an electride, count as an atom's unless the density has a maximum there.", "The values leave out spin–orbit coupling."], "values": {"mean_charges_e": {"Th": 1.68, "Zn": -0.04, "Ga": -0.51}, "charges_of_unlike_sites_e": {"Ga1": -0.31, "Ga2": -0.61}, "mean_basin_volumes_Å3": {"Th": 24.0, "Zn": 16.2, "Ga": 18.5}}, "structure": {"cell": {"a": 4.285, "c": 7.861}, "sites": [["Th", "1a", 0, 0, 0], ["Zn", "4i", 0, 0.5, 0.3253], ["Ga", "1b", 0, 0, 0.5], ["Ga", "2h", 0.5, 0.5, 0.1536]], "relaxed_in": "r²SCAN", "starting_structure": "a calculated one from the Alexandria database"}, "ground_state": {"method": "r²SCAN", "program": "our DFT code", "energy_above_hull_meV_per_atom": 0, "magnetic_order": "none"}, "run_times": {"this_property": ["Our DFT code, r²SCAN single point with Bader charges (8 atoms, 576 k-points): 45 s on 4 vCPUs (Intel Xeon)."]}}